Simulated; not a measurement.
{"formula": "Ca(N3)2", "space_group": "Fddd", "property": "barrier to an ion's migration", "of": {"ion": "Ca", "charge": 2, "mechanism": "vacancy", "path": "the easiest"}, "method": {"name": "HSE06 in a supercell, on paths from nudged elastic bands in the learned potential PET-MAD", "program": "The DFT code, with UPET 0.3.1 and ASE 3.30 for the paths", "known_error": "In our tests on 21 barriers of charged defects in insulators, nearly all of them vacancies, HSE06 missed the measured one by 0.16 eV on average and was too low in 17, where r²SCAN missed by 0.13 eV."}, "notes": ["The barrier is the least energy, above the lowest form of one isolated vacancy, at which the hops that were found join into an endless path. The energy to make the vacancy, its binding to other defects, and zero-point motion are left out.", "The supercell has 56 atoms and repeats every 9.9 Å, with the crystal's lattice held. The vacancy is made by removing Ca²⁺, against a uniform background charge, so no polaron goes with it. The lattice is r²SCAN's, and HSE06's own could give another barrier. The potential has no notion of charge, so its own energies may be those of another charge.", "The potential's own figures and the size corrections come from structures that the learned potential PET-MAD relaxed and DFT didn't. The potential was trained on r²SCAN, and has no notion of charge.", "Each energy has its own size correction, for the strain between the defect and its periodic copies, which the potential finds in a cell of 224 atoms. By a sum over point charges, the charge's interaction with its copies makes the barrier too high by about 1.4 eV divided by the static permittivity, which wasn't calculated.", "HSE06 samples the supercell's whole zone with one special k-point.", "The search follows a limited number of forms and hops, and can miss a lower path.", "Fixed settings of the search for hops, unless a run says otherwise: BFGS relaxes the defect's forms to 0.015 eV/Å or for 150 steps, whichever comes first. Each hop is first relaxed halfway along, in up to 5 of the roomiest ways past the atoms in between. Only hops that may bear on a barrier, and a few more, get a band, by one of those ways. Another way gets one only if its middle lies below that band's top, so a lower way can be missed. A band starts with 5 to 9 images between its ends, and has springs of 1 eV/Å² and the improved tangent. FIRE moves it to 0.3 eV/Å or for 25 steps, and then, with its top image climbing and looser limits for the others, to 0.04 eV/Å or for 80 steps. A band that passes a resting place is split there. A top image that hasn't settled is then moved on its own, by BFGS. A hop is given up if its ends relax to other places, if over 0.12 eV/Å is left on its top image, or if an atom jumps over 2.2 Å between images. In a larger cell BFGS relaxes each form and saddle to 0.01 eV/Å or for 110 steps, with a saddle kept from moving along its unstable mode, or along its band if none is found. It counts as lost there if its fastest atom's distance to one of its 4 nearest neighbours changes by over 0.3 Å. Any band still running 120 minutes into the search is stopped, and so is any relaxation at 180 minutes.", "Fixed settings of the denser bands in PET-MAD: up to 12 hops that still have no saddle, and may decide the easiest path or the barrier that was asked for, get such bands from two starts, and keep the lower. Those have 7 to 35 images between their ends, whatever number the run has set, and springs of 5 eV/Å². FIRE moves them whole for up to 250 steps, and only then do their top images climb, by BFGS. They are given up 220 minutes into the search, and in this potential the search's other two limits on time are 180 minutes longer than usual.", "Fixed settings of DFT's correction of a hop: it takes up to 10 quasi-Newton steps, which start from the potential's force constants and move no atom over 0.2 Å. They end once the next is predicted to change the energy by under 0.02 eV, or 0.06 after the last that is allowed, and that change is added. A saddle whose first forces reach 0.15 eV/Å (rms) is also tested by a step off it, if any step is left. HSE06 takes its own such steps after the semilocal functional's, from that one's geometry and force constants wherever it has settled the cell.", "The remaining notes are on the crystal's structure and ground state.", "r²SCAN makes azides too stable beside N₂. So an azide can seem stable though the real one would release energy by giving off N₂.", "The gap in r²SCAN is typically 20 to 30% too narrow, by our tests."], "caution": "The crystal's structure or ground state is in some doubt; see the notes after the results.", "values": {"barrier_eV": 1.95, "path_crosses_the_crystal": "in all three directions", "hops_calculated_in_DFT": [{"between": "two Ca sites", "length_Å": 4.21, "direction": "along ⟨111⟩", "saddle_above_the_lowest_form_eV": 1.95}], "neighbours_of_the_moving_ion": {"at_the_limiting_saddle": "3 N at 2.23 to 2.34 Å", "nearest_other_atom_there": "N at 2.86 Å", "nearest_N_there_had_they_not_moved": "1.43 to 2.20 Å", "nearest_N_when_it_is_on_its_lattice_site": "8 at 2.53 to 2.60 Å"}, "size_correction_in_the_barrier_eV": -0.29, "by_the_learned_potential_alone": {"barrier_eV": 1.85, "energies_along_the_limiting_hop_without_size_correction_eV": [0.0, 0.21, 0.9, 1.54, 1.67, 1.9, 2.14, 1.71, 0.85, 0.18, 0.01], "limiting_hop_bows_by_Å": 0.9}}, "structure": {"origin_choice": 2, "cell": {"a": 5.909, "b": 11.049, "c": 11.28}, "sites": [["Ca", "8a", 0.125, 0.125, 0.125], ["N", "16g", 0.125, 0.125, 0.4994], ["N", "32h", 0.0261, 0.3065, 0.9986]], "relaxed_in": "r²SCAN", "starting_structure": "a calculated one from the Materials Project"}, "ground_state": {"method": "r²SCAN", "program": "dft", "energy_above_hull_meV_per_atom": 86, "magnetic_order": "none"}, "notes_on_the_results": {"notes": ["For comparison, r²SCAN by the DFT code puts the limiting saddle 1.95 eV above the same form of the vacancy, with the same correction for the cell's size, where HSE06 has 1.95.", "On the vacancy as r²SCAN had relaxed it, HSE06 found forces of 0.67 eV/Å (rms), and took 1 step, which moved atoms by up to 0.07 Å. On the saddle as r²SCAN had relaxed it, HSE06 found forces of 0.69 eV/Å (rms), and took 1 step, which moved atoms by up to 0.08 Å.", "Of 3 candidate hops, the potential has a finished band for 1. Those with no finished band include one of 5.93 Å, whose roughly relaxed middle lies at 3.66 eV.", "In the supercell the potential has 2.14 eV for the saddle that limits its own easiest path, and on the same structures, with no atom moved, a second potential, PET-OMat, has 2.12 eV.", "The remaining notes are on the crystal's structure and ground state.", "Learned potentials relaxed some other structures of this formula and put them higher, and DFT didn't calculate them, so one may still be lower."]}, "run_times": {"this_property": ["HSE06 single point, 6 runs: from 11 s (14 atoms, 3×3×3 k-mesh) to 23 s (55 atoms, 1 k-point, charged cell) on 16 vCPUs (AMD EPYC), summing to 2.0 min.", "r²SCAN single point, 6 runs: from 4 s (14 atoms, 3×3×3 k-mesh) to 17 s (55 atoms, 1 k-point, charged cell) on 4 vCPUs (AMD EPYC), summing to 72 s.", "The learned potential PET-MAD, relaxations and nudged elastic bands for a vacancy's hops, then single points of the smaller cell in PET-OMat (55 atoms, at least 1 path, minima and saddles relaxed again with 223 atoms): 17 min on 16 vCPUs (AMD EPYC).", "The learned potential PET-MAD, finite-difference Hessian to precondition DFT's steps, 2 runs (55 atoms): 34 to 52 s each on 4 vCPUs.", "Together these used 5.3 vCPU-hours."]}}